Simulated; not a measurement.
{"formula": "La2Au6Al3", "space_group": "R-3c", "property": "electric field gradients and quadrupole couplings", "method": {"name": "r²SCAN", "program": "dft", "known_error": "These runs use's own PAW data, which differ from the ground state's."}, "notes": ["The gradients are for atoms at rest. Vzz is the tensor's principal value of largest size. A coupling is the size of eQVzz/h, for the isotope's tabulated quadrupole moment Q (Stone, IAEA, INDC(NDS)-0833, 2021).", "Spin–orbit coupling is left out, which can move the gradients at and beside Au. In our tests it moved some heavy elements' by next to nothing, and Bi's in Bi₂Se₃ by over half."], "caution": "Some of these results are doubtful; see the notes after them.", "structure": {"cell": {"a": 8.443, "c": 21.639}, "sites": [["La", "12c", 0, 0, 0.0911], ["Au", "36f", 0.0158, 0.3692, 0.3488], ["Al", "18e", 0.1907, 0, 0.25]], "relaxed_in": "r²SCAN", "starting_structure": "a guess, made by putting other elements into another crystal's structure, and relaxing or resizing it with learned potentials"}, "values": {"sites": {"La": {"Vzz_1e21_V_per_m2": 6.8, "asymmetry": 0.0, "isotope": "139La", "quadrupole_coupling_size_MHz": 33.9, "highest_NQR_line_MHz": 7.26}, "Au": {"Vzz_1e21_V_per_m2": 15.7, "asymmetry": 0.7, "Vzz_axis": "at 67° to its shortest bond (to Al)", "isotope": "197Au", "quadrupole_coupling_size_MHz": 207, "highest_NQR_line_MHz": 112}, "Al": {"Vzz_1e21_V_per_m2": -1.2, "asymmetry": 0.49, "isotope": "27Al", "quadrupole_coupling_size_MHz": 4.24, "highest_NQR_line_MHz": 1.22}}}, "ground_state": {"method": "r²SCAN", "program": "dft", "energy_above_hull_meV_per_atom": 0, "magnetic_order": "none"}, "notes_on_the_results": {"notes": ["By Löwdin's projections in the DFT code, Au's d orbitals hold 9.61 electrons, and dxy + dx²−y² − (dxz + dyz)/2 − dz² is −0.03, with z along the axis of Vzz. These counts move charge from anions to cations, so they compare only between sites with like neighbours, and to about 0.03 electron. A positive imbalance makes Vzz more positive, but uneven p orbitals, which aren't counted, often outweigh it.", "The gradient at Au is less sure than the known error says. Those of linear gold(I) were 11 to 38% too small, and those of square-planar gold(III) up to 1.9 mm/s off, most of all where the measured one is near zero.", "At La and Al, a coarser mesh of k-points may change the gradient by up to a quarter, or by 0.04 × 10²¹ V/m² where it is small."]}, "run_times": {"this_property": ["r²SCAN single point with electric field gradients (22 atoms, 432 k-points): 80 s on 4 vCPUs (Intel Xeon).", "r²SCAN single point with electric field gradients on a coarser k-mesh as a check (22 atoms, 6×6×6 k-mesh): 49 s on 4 vCPUs (Intel Xeon).", "r²SCAN single point (22 atoms, 6×6×6 k-mesh): 34 s on 16 vCPUs (Intel Xeon).", "Together these used 18 vCPU-minutes."]}}